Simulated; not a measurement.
{"material": "amorphous PScO₄ on GaN", "family": "amorphous insulators on GaN and silicon carbide", "design": {"channel": "GaN", "host": "P", "guest": "Sc", "share": 0.5, "nitrogen": 0}, "what": "one periodic stack of amorphous PScO₄ and GaN(0001), with two interfaces", "formula": "Ga120Sc19H18N120O85P19", "method": "Quenched from the melt with the learned potential PET-MAD, and partly relaxed in r²SCAN with the channel's inner planes held. The barriers use this stack's line-up, HSE06 edges for the channel, and dielectric-dependent PBE0 edges for the vibrating glass. The channel is two mirrored halves, whose backs are capped with hydrogen and face each other across a gap.", "check_against_measurements": {"summary": "Barriers for holes were compared with 18 photoemission values from three groups, mostly of simple oxides on GaN. A change of insulator within one group's values was 0.63 eV off, against 1.03 eV for predicting no change, but among the metal oxides alone it was hardly better than predicting no change. Barriers for electrons failed the same check (1.6 eV off, no better than no change), and oxynitrides, the interface's own dipole and the other properties are unchecked.", "properties": {"barrier for holes": {"bar": "missed, with an error in a change of 0.63 eV, where 0.5 was allowed and predicting no change gives 1.03", "least_change_taken_as_resolved": "0.65 eV"}}, "failed": {"barrier for electrons": "an error in a change of 1.63 eV, against a bar of 0.50 and 1.60 for predicting no change"}}, "known_limit": "Against 12 measured cases on GaN and SiC, ten of this method's conduction edges were within about 0.8 eV, as often high as low. MgO's was about 3 eV too low, and that of an oxide of Al and Ti 1.5 eV too high. So a change in the barrier for electrons between insulators was no better than predicting none.", "caveats": ["By our own rule, a cell is partly crystallised if its cations' strongest Bragg peak is over half a perfect crystal's. Glassy ones have 0.15 to 0.4 of it, and some lie between.", "The hybrid's gaps of these glasses can miss those of real films by about 2 eV either way. Silica's is 9.9 eV against a measured 8.9 (Afanas'ev and Stesmans, 2000), and MgO's barriers on GaN are 2.3 eV for holes and 0.1 for electrons, against a measured 1.2 and 2.8 (Supardan and colleagues, 2019)."], "quench_ps": 14.4, "partly_crystallised": false, "strongest_bragg_peak_of_the_cations": 0.191, "barriers_ev": {"electrons": 3.596, "holes": 1.458}, "r2scan_gap_at_one_k_point_ev": 2.059, "largest_force_left_ev_angstrom": 0.074, "structure_from_learned_potential": {"lattice_angstrom": [[9.567, 5.524, 0.0], [-9.567, 5.524, 0.0], [0.0, 0.0, 47.562]], "sites_fractional": [["Ga", 0.0004, 0.4964, 0.5889], ["Ga", 0.1695, 0.834, 0.5887], ["Ga", 0.9963, 0.9973, 0.5909], ["Ga", 0.1657, 0.3314, 0.5881], ["Ga", 0.3286, 0.6612, 0.5921], ["Ga", 0.334, 0.1633, 0.5895], ["Ga", 0.5054, 0.5033, 0.5905], ["Ga", 0.6657, 0.8343, 0.5912], ["Ga", 0.4986, 0.9995, 0.588], ["Ga", 0.667, 0.3316, 0.5895], ["Ga", 0.8353, 0.665, 0.5881], ["Ga", 0.8325, 0.1703, 0.5897], ["N", 0.1672, 0.666, 0.5765], ["N", 0.3337, 0.9996, 0.5747], ["N", 0.1658, 0.1629, 0.5775], ["N", 0.3376, 0.5002, 0.5771], ["N", 0.4948, 0.8286, 0.5775], ["N", 0.4987, 0.3338, 0.5771], ["N", 0.6689, 0.6699, 0.5765], ["N", 0.8321, 0.0005, 0.577], ["N", 0.6624, 0.1661, 0.5753], ["N", 0.8347, 0.4967, 0.5758], ["N", 0.0014, 0.8331, 0.5768], ["N", 0.9995, 0.3308, 0.5749], ["Ga", 0.1673, 0.6666, 0.5355], ["Ga", 0.3336, 0.0001, 0.5345], ["Ga", 0.1664, 0.1657, 0.5357], ["Ga", 0.3346, 0.5008, 0.5357], ["Ga", 0.4989, 0.832, 0.5359], ["Ga", 0.4998, 0.3336, 0.5356], ["Ga", 0.6666, 0.6674, 0.5354], ["Ga", 0.8331, 0.0001, 0.5359], ["Ga", 0.6662, 0.1669, 0.5348], ["Ga", 0.8337, 0.4991, 0.535], ["Ga", 0.0005, 0.8337, 0.5354], ["Ga", 0.9994, 0.3327, 0.5347], ["N", 0.0, 0.5, 0.5218], ["N", 0.1667, 0.8333, 0.5218], ["N", 0.0, 0.0, 0.5218], ["N", 0.1667, 0.3333, 0.5218], ["N", 0.3333, 0.6667, 0.5218], ["N", 0.3333, 0.1667, 0.5218], ["N", 0.5, 0.5, 0.5218], ["N", 0.6667, 0.8333, 0.5218], ["N", 0.5, 0.0, 0.5218], ["N", 0.6667, 0.3333, 0.5218], ["N", 0.8333, 0.6667, 0.5218], ["N", 0.8333, 0.1667, 0.5218], ["Ga", 0.0, 0.5, 0.4807], ["Ga", 0.1667, 0.8333, 0.4807], ["Ga", 0.0, 0.0, 0.4807], ["Ga", 0.1667, 0.3333, 0.4807], ["Ga", 0.3333, 0.6667, 0.4807], ["Ga", 0.3333, 0.1667, 0.4807], ["Ga", 0.5, 0.5, 0.4807], ["Ga", 0.6667, 0.8333, 0.4807], ["Ga", 0.5, 0.0, 0.4807], ["Ga", 0.6667, 0.3333, 0.4807], ["Ga", 0.8333, 0.6667, 0.4807], ["Ga", 0.8333, 0.1667, 0.4807], ["N", 0.1667, 0.6667, 0.4672], ["N", 0.3333, 1.0, 0.4672], ["N", 0.1667, 0.1667, 0.4672], ["N", 0.3333, 0.5, 0.4672], ["N", 0.5, 0.8333, 0.4672], ["N", 0.5, 0.3333, 0.4672], ["N", 0.6667, 0.6667, 0.4672], ["N", 0.8333, 1.0, 0.4672], ["N", 0.6667, 0.1667, 0.4672], ["N", 0.8333, 0.5, 0.4672], ["N", 0.0, 0.8333, 0.4672], ["N", 1.0, 0.3333, 0.4672], ["Ga", 0.1667, 0.6667, 0.4261], ["Ga", 0.3333, 1.0, 0.4261], ["Ga", 0.1667, 0.1667, 0.4261], ["Ga", 0.3333, 0.5, 0.4261], ["Ga", 0.5, 0.8333, 0.4261], ["Ga", 0.5, 0.3333, 0.4261], ["Ga", 0.6667, 0.6667, 0.4261], ["Ga", 0.8333, 1.0, 0.4261], ["Ga", 0.6667, 0.1667, 0.4261], ["Ga", 0.8333, 0.5, 0.4261], ["Ga", 0.0, 0.8333, 0.4261], ["Ga", 1.0, 0.3333, 0.4261], ["N", 0.0, 0.5, 0.4126], ["N", 0.1667, 0.8333, 0.4126], ["N", 0.0, 0.0, 0.4126], ["N", 0.1667, 0.3333, 0.4126], ["N", 0.3333, 0.6667, 0.4126], ["N", 0.3333, 0.1667, 0.4126], ["N", 0.5, 0.5, 0.4126], ["N", 0.6667, 0.8333, 0.4126], ["N", 0.5, 0.0, 0.4126], ["N", 0.6667, 0.3333, 0.4126], ["N", 0.8333, 0.6667, 0.4126], ["N", 0.8333, 0.1667, 0.4126], ["Ga", 0.0, 0.5, 0.3715], ["Ga", 0.1667, 0.8333, 0.3715], ["Ga", 0.0, 0.0, 0.3715], ["Ga", 0.1667, 0.3333, 0.3715], ["Ga", 0.3333, 0.6667, 0.3715], ["Ga", 0.3333, 0.1667, 0.3715], ["Ga", 0.5, 0.5, 0.3715], ["Ga", 0.6667, 0.8333, 0.3715], ["Ga", 0.5, 0.0, 0.3715], ["Ga", 0.6667, 0.3333, 0.3715], ["Ga", 0.8333, 0.6667, 0.3715], ["Ga", 0.8333, 0.1667, 0.3715], ["N", 0.1667, 0.6667, 0.358], ["N", 0.3333, 1.0, 0.358], ["N", 0.1667, 0.1667, 0.358], ["N", 0.3333, 0.5, 0.358], ["N", 0.5, 0.8333, 0.358], ["N", 0.5, 0.3333, 0.358], ["N", 0.6667, 0.6667, 0.358], ["N", 0.8333, 1.0, 0.358], ["N", 0.6667, 0.1667, 0.358], ["N", 0.8333, 0.5, 0.358], ["N", 0.0, 0.8333, 0.358], ["N", 1.0, 0.3333, 0.358], ["H", 0.3333, 1.0, 0.3366], ["H", 0.1667, 0.1667, 0.3366], ["H", 0.3333, 0.5, 0.3366], ["H", 0.5, 0.8333, 0.3366], ["H", 0.6667, 0.6667, 0.3366], ["H", 0.6667, 0.1667, 0.3366], ["H", 0.8333, 0.5, 0.3366], ["H", 0.0, 0.8333, 0.3366], ["H", 1.0, 0.3333, 0.3366], ["Ga", 0.0029, 0.5055, 0.0003], ["Ga", 0.1707, 0.8332, 0.0007], ["Ga", 0.9998, 0.9996, 0.9997], ["Ga", 0.1699, 0.3388, 0.0004], ["Ga", 0.3424, 0.6674, 0.0024], ["Ga", 0.3392, 0.1649, 0.9982], ["Ga", 0.498, 0.4949, 0.0026], ["Ga", 0.6687, 0.8333, 0.0024], ["Ga", 0.5031, 0.9971, 0.9994], ["Ga", 0.6694, 0.3395, 0.9985], ["Ga", 0.8339, 0.6642, 0.0006], ["Ga", 0.8272, 0.1728, 0.9989], ["N", 0.1739, 0.6675, 0.0135], ["N", 0.3358, 0.9981, 0.0133], ["N", 0.1688, 0.1674, 0.0109], ["N", 0.3339, 0.498, 0.016], ["N", 0.5052, 0.835, 0.0149], ["N", 0.4997, 0.3302, 0.0142], ["N", 0.6666, 0.6643, 0.0137], ["N", 0.8355, 0.0073, 0.0127], ["N", 0.6618, 0.1689, 0.0134], ["N", 0.8362, 0.5015, 0.0144], ["N", 0.0023, 0.8335, 0.0131], ["N", 0.9994, 0.3348, 0.012], ["Ga", 0.1676, 0.6667, 0.0547], ["Ga", 0.3342, 0.0002, 0.0543], ["Ga", 0.1679, 0.167, 0.0537], ["Ga", 0.3334, 0.4996, 0.0559], ["Ga", 0.5005, 0.8341, 0.0554], ["Ga", 0.5002, 0.3321, 0.0546], ["Ga", 0.6666, 0.6659, 0.055], ["Ga", 0.8342, 0.0021, 0.0544], ["Ga", 0.6656, 0.1671, 0.0543], ["Ga", 0.8331, 0.4996, 0.0548], ["Ga", 0.0005, 0.8332, 0.0545], ["Ga", 0.9997, 0.3335, 0.0541], ["N", 0.0, 0.5, 0.0681], ["N", 0.1667, 0.8333, 0.0681], ["N", 0.0, 0.0, 0.0681], ["N", 0.1667, 0.3333, 0.0681], ["N", 0.3333, 0.6667, 0.0681], ["N", 0.3333, 0.1667, 0.0681], ["N", 0.5, 0.5, 0.0681], ["N", 0.6667, 0.8333, 0.0681], ["N", 0.5, 0.0, 0.0681], ["N", 0.6667, 0.3333, 0.0681], ["N", 0.8333, 0.6667, 0.0681], ["N", 0.8333, 0.1667, 0.0681], ["Ga", 0.0, 0.5, 0.1092], ["Ga", 0.1667, 0.8333, 0.1092], ["Ga", 0.0, 0.0, 0.1092], ["Ga", 0.1667, 0.3333, 0.1092], ["Ga", 0.3333, 0.6667, 0.1092], ["Ga", 0.3333, 0.1667, 0.1092], ["Ga", 0.5, 0.5, 0.1092], ["Ga", 0.6667, 0.8333, 0.1092], ["Ga", 0.5, 0.0, 0.1092], ["Ga", 0.6667, 0.3333, 0.1092], ["Ga", 0.8333, 0.6667, 0.1092], ["Ga", 0.8333, 0.1667, 0.1092], ["N", 0.1667, 0.6667, 0.1227], ["N", 0.3333, 1.0, 0.1227], ["N", 0.1667, 0.1667, 0.1227], ["N", 0.3333, 0.5, 0.1227], ["N", 0.5, 0.8333, 0.1227], ["N", 0.5, 0.3333, 0.1227], ["N", 0.6667, 0.6667, 0.1227], ["N", 0.8333, 1.0, 0.1227], ["N", 0.6667, 0.1667, 0.1227], ["N", 0.8333, 0.5, 0.1227], ["N", 0.0, 0.8333, 0.1227], ["N", 1.0, 0.3333, 0.1227], ["Ga", 0.1667, 0.6667, 0.1638], ["Ga", 0.3333, 1.0, 0.1638], ["Ga", 0.1667, 0.1667, 0.1638], ["Ga", 0.3333, 0.5, 0.1638], ["Ga", 0.5, 0.8333, 0.1638], ["Ga", 0.5, 0.3333, 0.1638], ["Ga", 0.6667, 0.6667, 0.1638], ["Ga", 0.8333, 1.0, 0.1638], ["Ga", 0.6667, 0.1667, 0.1638], ["Ga", 0.8333, 0.5, 0.1638], ["Ga", 0.0, 0.8333, 0.1638], ["Ga", 1.0, 0.3333, 0.1638], ["N", 0.0, 0.5, 0.1773], ["N", 0.1667, 0.8333, 0.1773], ["N", 0.0, 0.0, 0.1773], ["N", 0.1667, 0.3333, 0.1773], ["N", 0.3333, 0.6667, 0.1773], ["N", 0.3333, 0.1667, 0.1773], ["N", 0.5, 0.5, 0.1773], ["N", 0.6667, 0.8333, 0.1773], ["N", 0.5, 0.0, 0.1773], ["N", 0.6667, 0.3333, 0.1773], ["N", 0.8333, 0.6667, 0.1773], ["N", 0.8333, 0.1667, 0.1773], ["Ga", 0.0, 0.5, 0.2184], ["Ga", 0.1667, 0.8333, 0.2184], ["Ga", 0.0, 0.0, 0.2184], ["Ga", 0.1667, 0.3333, 0.2184], ["Ga", 0.3333, 0.6667, 0.2184], ["Ga", 0.3333, 0.1667, 0.2184], ["Ga", 0.5, 0.5, 0.2184], ["Ga", 0.6667, 0.8333, 0.2184], ["Ga", 0.5, 0.0, 0.2184], ["Ga", 0.6667, 0.3333, 0.2184], ["Ga", 0.8333, 0.6667, 0.2184], ["Ga", 0.8333, 0.1667, 0.2184], ["N", 0.1667, 0.6667, 0.2319], ["N", 0.3333, 1.0, 0.2319], ["N", 0.1667, 0.1667, 0.2319], ["N", 0.3333, 0.5, 0.2319], ["N", 0.5, 0.8333, 0.2319], ["N", 0.5, 0.3333, 0.2319], ["N", 0.6667, 0.6667, 0.2319], ["N", 0.8333, 1.0, 0.2319], ["N", 0.6667, 0.1667, 0.2319], ["N", 0.8333, 0.5, 0.2319], ["N", 0.0, 0.8333, 0.2319], ["N", 1.0, 0.3333, 0.2319], ["H", 0.3333, 1.0, 0.2533], ["H", 0.1667, 0.1667, 0.2533], ["H", 0.3333, 0.5, 0.2533], ["H", 0.5, 0.8333, 0.2533], ["H", 0.6667, 0.6667, 0.2533], ["H", 0.6667, 0.1667, 0.2533], ["H", 0.8333, 0.5, 0.2533], ["H", 0.0, 0.8333, 0.2533], ["H", 1.0, 0.3333, 0.2533], ["O", 0.6604, 0.3644, 0.6281], ["O", 0.1862, 0.3272, 0.8558], ["O", 0.2042, 0.1138, 0.8637], ["O", 0.4847, 0.4553, 0.7418], ["O", 0.8288, 0.357, 0.9188], ["O", 0.9759, 0.6777, 0.83], ["P", 0.1512, 0.4736, 0.6394], ["O", 0.7525, 0.4638, 0.8446], ["O", 0.2248, 0.8271, 0.7282], ["O", 0.703, 0.8396, 0.963], ["P", 0.3226, 0.636, 0.791], ["O", 0.1921, 0.8303, 0.9611], ["Sc", 0.838, 0.8462, 0.7442], ["O", 0.503, 0.0285, 0.7793], ["O", 0.4162, 0.7946, 0.798], ["P", 0.5489, 0.1836, 0.7832], ["P", 0.9428, 0.9725, 0.6601], ["O", 0.3421, 0.1278, 0.6278], ["P", 0.3461, 0.5093, 0.9523], ["Sc", 0.8793, 0.9951, 0.8034], ["Sc", 0.8263, 0.535, 0.93], ["O", 0.2143, 0.8623, 0.6268], ["O", 0.348, 0.2836, 0.903], ["O", 0.5746, 0.474, 0.8008], ["O", 0.1874, 0.5777, 0.8078], ["O", 0.6952, 0.5189, 0.6709], ["O", 0.5599, 0.5293, 0.6305], ["O", 0.7105, 0.1067, 0.692], ["O", 0.0373, 0.872, 0.7369], ["P", 0.8357, 0.2752, 0.7848], ["O", 0.7579, 0.695, 0.8393], ["O", 0.9961, 0.5727, 0.9647], ["O", 0.5422, 0.6278, 0.7027], ["O", 0.0219, 0.6997, 0.9222], ["O", 0.7904, 0.1406, 0.8014], ["O", 0.4051, 0.5621, 0.7974], ["Sc", 0.5118, 0.339, 0.937], ["O", 0.295, 0.6417, 0.7595], ["P", 0.46, 0.8073, 0.8805], ["P", 0.8342, 0.8357, 0.9497], ["O", 0.8064, 0.8264, 0.9188], ["O", 0.3171, 0.2648, 0.8206], ["O", 0.5874, 0.7925, 0.8914], ["P", 0.6868, 0.5053, 0.6392], ["O", 0.7916, 0.1805, 0.6257], ["Sc", 0.8517, 0.5506, 0.7016], ["O", 0.7033, 0.2617, 0.7685], ["O", 0.4435, 0.4514, 0.964], ["O", 0.177, 0.2964, 0.7667], ["Sc", 0.3838, 0.8522, 0.7549], ["Sc", 0.6024, 0.8957, 0.9313], ["O", 0.9655, 0.9659, 0.9606], ["P", 0.1894, 0.2091, 0.84], ["O", 0.8193, 0.6286, 0.6263], ["Sc", 0.5485, 0.3702, 0.8374], ["O", 0.9891, 0.6303, 0.7519], ["O", 0.2147, 0.6436, 0.9347], ["P", 0.7373, 0.2161, 0.9326], ["O", 0.843, 0.8184, 0.7852], ["P", 0.3404, 0.9957, 0.6391], ["O", 0.0378, 0.2324, 0.7207], ["O", 0.8222, 0.8268, 0.6689], ["P", 0.1, 0.7853, 0.749], ["Sc", 0.1452, 0.8882, 0.6923], ["O", 0.0303, 0.49, 0.6268], ["P", 0.8436, 0.6224, 0.8478], ["Sc", 0.3798, 0.0, 0.9373], ["Sc", 0.6812, 0.6599, 0.8861], ["O", 0.0135, 0.7042, 0.686], ["Sc", 0.3384, 0.4752, 0.8799], ["O", 0.5827, 0.1863, 0.9301], ["O", 0.6787, 0.4125, 0.9634], ["O", 0.5827, 0.862, 0.6806], ["O", 0.9519, 0.0688, 0.7629], ["O", 0.7623, 0.9431, 0.7201], ["O", 0.198, 0.4044, 0.9629], ["O", 0.4802, 0.0013, 0.6287], ["O", 0.3665, 0.5217, 0.9213], ["O", 0.7383, 0.0889, 0.9197], ["O", 0.1552, 0.3462, 0.6262], ["P", 0.0376, 0.2212, 0.7521], ["O", 0.9426, 0.2906, 0.7616], ["O", 0.6148, 0.7092, 0.7545], ["O", 0.6452, 0.842, 0.6293], ["O", 0.5337, 0.9342, 0.7272], ["O", 0.8298, 0.7022, 0.9615], ["O", 0.2984, 0.0355, 0.9026], ["O", 0.344, 0.6625, 0.8725], ["O", 0.4636, 0.2106, 0.8668], ["O", 0.9822, 0.9675, 0.6291], ["O", 0.7925, 0.2259, 0.9634], ["O", 0.173, 0.8224, 0.778], ["Sc", 0.3937, 0.3728, 0.779], ["O", 0.5707, 0.2061, 0.8148], ["P", 0.1132, 0.6837, 0.9439], ["O", 0.6813, 0.8768, 0.816], ["Sc", 0.0356, 0.6155, 0.7966], ["O", 0.5017, 0.9122, 0.8565], ["O", 0.7435, 0.6298, 0.7274], ["O", 0.4532, 0.223, 0.7691], ["O", 0.4354, 0.8742, 0.9073], ["O", 0.8654, 0.6562, 0.8794], ["Sc", 0.5717, 0.9691, 0.8176], ["P", 0.6484, 0.9614, 0.7062], ["P", 0.5882, 0.5992, 0.7308], ["O", 0.6476, 0.5135, 0.9152], ["O", 0.1242, 0.4417, 0.6703], ["O", 0.3337, 0.9864, 0.6707], ["O", 0.3717, 0.1529, 0.9607], ["O", 0.8979, 0.4079, 0.8011], ["O", 0.4097, 0.6544, 0.9666], ["P", 0.3348, 0.1621, 0.8847], ["O", 0.5129, 0.5093, 0.8639], ["O", 0.5072, 0.9552, 0.9617], ["Sc", 0.6461, 0.6813, 0.8007], ["O", 0.0681, 0.0078, 0.6788], ["Sc", 0.9431, 0.2772, 0.6883], ["Sc", 0.6804, 0.0255, 0.649], ["Sc", 0.6204, 0.711, 0.6637], ["O", 0.052, 0.1111, 0.8259], ["O", 0.292, 0.6083, 0.6309], ["O", 0.8949, 0.0803, 0.6638], ["O", 0.8736, 0.3908, 0.7011]]}, "structure_after_r2scan": {"lattice_angstrom": [[9.567, 5.524, 0.0], [-9.567, 5.524, 0.0], [0.0, 0.0, 47.562]], "sites_fractional": [["Ga", 0.0004, 0.4967, 0.589], ["Ga", 0.1694, 0.834, 0.5888], ["Ga", 0.9956, 0.9973, 0.5912], ["Ga", 0.1653, 0.3315, 0.5884], ["Ga", 0.3285, 0.6612, 0.5921], ["Ga", 0.3337, 0.1634, 0.5896], ["Ga", 0.5048, 0.5033, 0.5906], ["Ga", 0.6653, 0.8345, 0.5916], ["Ga", 0.4983, 0.9996, 0.5883], ["Ga", 0.667, 0.332, 0.5899], ["Ga", 0.8348, 0.6652, 0.5884], ["Ga", 0.832, 0.1701, 0.5898], ["N", 0.1672, 0.6662, 0.5765], ["N", 0.3336, 0.9999, 0.5747], ["N", 0.1655, 0.1631, 0.5776], ["N", 0.3374, 0.5003, 0.5771], ["N", 0.4945, 0.829, 0.5776], ["N", 0.4988, 0.3339, 0.5772], ["N", 0.6686, 0.6699, 0.5765], ["N", 0.8319, 0.0004, 0.577], ["N", 0.6617, 0.1664, 0.5754], ["N", 0.8346, 0.497, 0.5759], ["N", 0.0011, 0.8332, 0.577], ["N", 0.9994, 0.3312, 0.5749], ["Ga", 0.1673, 0.6666, 0.5356], ["Ga", 0.3337, 0.0002, 0.5346], ["Ga", 0.1663, 0.1658, 0.5359], ["Ga", 0.3346, 0.5008, 0.5358], ["Ga", 0.4989, 0.8321, 0.536], ["Ga", 0.4998, 0.3336, 0.5358], ["Ga", 0.6667, 0.6676, 0.5356], ["Ga", 0.833, 0.0001, 0.536], ["Ga", 0.6661, 0.167, 0.535], ["Ga", 0.8337, 0.4991, 0.5352], ["Ga", 0.0004, 0.8337, 0.5356], ["Ga", 0.9993, 0.3328, 0.5348], ["N", 0.0, 0.5, 0.5218], ["N", 0.1667, 0.8333, 0.5218], ["N", 0.0, 0.0, 0.5218], ["N", 0.1667, 0.3333, 0.5218], ["N", 0.3333, 0.6667, 0.5218], ["N", 0.3333, 0.1667, 0.5218], ["N", 0.5, 0.5, 0.5218], ["N", 0.6667, 0.8333, 0.5218], ["N", 0.5, 0.0, 0.5218], ["N", 0.6667, 0.3333, 0.5218], ["N", 0.8333, 0.6667, 0.5218], ["N", 0.8333, 0.1667, 0.5218], ["Ga", 0.0, 0.5, 0.4807], ["Ga", 0.1667, 0.8333, 0.4807], ["Ga", 0.0, 0.0, 0.4807], ["Ga", 0.1667, 0.3333, 0.4807], ["Ga", 0.3333, 0.6667, 0.4807], ["Ga", 0.3333, 0.1667, 0.4807], ["Ga", 0.5, 0.5, 0.4807], ["Ga", 0.6667, 0.8333, 0.4807], ["Ga", 0.5, 0.0, 0.4807], ["Ga", 0.6667, 0.3333, 0.4807], ["Ga", 0.8333, 0.6667, 0.4807], ["Ga", 0.8333, 0.1667, 0.4807], ["N", 0.1667, 0.6667, 0.4672], ["N", 0.3333, 1.0, 0.4672], ["N", 0.1667, 0.1667, 0.4672], ["N", 0.3333, 0.5, 0.4672], ["N", 0.5, 0.8333, 0.4672], ["N", 0.5, 0.3333, 0.4672], ["N", 0.6667, 0.6667, 0.4672], ["N", 0.8333, 1.0, 0.4672], ["N", 0.6667, 0.1667, 0.4672], ["N", 0.8333, 0.5, 0.4672], ["N", 0.0, 0.8333, 0.4672], ["N", 1.0, 0.3333, 0.4672], ["Ga", 0.1667, 0.6667, 0.4261], ["Ga", 0.3333, 1.0, 0.4261], ["Ga", 0.1667, 0.1667, 0.4261], ["Ga", 0.3333, 0.5, 0.4261], ["Ga", 0.5, 0.8333, 0.4261], ["Ga", 0.5, 0.3333, 0.4261], ["Ga", 0.6667, 0.6667, 0.4261], ["Ga", 0.8333, 1.0, 0.4261], ["Ga", 0.6667, 0.1667, 0.4261], ["Ga", 0.8333, 0.5, 0.4261], ["Ga", 0.0, 0.8333, 0.4261], ["Ga", 1.0, 0.3333, 0.4261], ["N", 0.0, 0.5, 0.4126], ["N", 0.1667, 0.8333, 0.4126], ["N", 0.0, 0.0, 0.4126], ["N", 0.1667, 0.3333, 0.4126], ["N", 0.3333, 0.6667, 0.4126], ["N", 0.3333, 0.1667, 0.4126], ["N", 0.5, 0.5, 0.4126], ["N", 0.6667, 0.8333, 0.4126], ["N", 0.5, 0.0, 0.4126], ["N", 0.6667, 0.3333, 0.4126], ["N", 0.8333, 0.6667, 0.4126], ["N", 0.8333, 0.1667, 0.4126], ["Ga", 0.0, 0.5, 0.3715], ["Ga", 0.1667, 0.8333, 0.3715], ["Ga", 0.0, 0.0, 0.3715], ["Ga", 0.1667, 0.3333, 0.3715], ["Ga", 0.3333, 0.6667, 0.3715], ["Ga", 0.3333, 0.1667, 0.3715], ["Ga", 0.5, 0.5, 0.3715], ["Ga", 0.6667, 0.8333, 0.3715], ["Ga", 0.5, 0.0, 0.3715], ["Ga", 0.6667, 0.3333, 0.3715], ["Ga", 0.8333, 0.6667, 0.3715], ["Ga", 0.8333, 0.1667, 0.3715], ["N", 0.1667, 0.6667, 0.358], ["N", 0.3333, 1.0, 0.358], ["N", 0.1667, 0.1667, 0.358], ["N", 0.3333, 0.5, 0.358], ["N", 0.5, 0.8333, 0.358], ["N", 0.5, 0.3333, 0.358], ["N", 0.6667, 0.6667, 0.358], ["N", 0.8333, 1.0, 0.358], ["N", 0.6667, 0.1667, 0.358], ["N", 0.8333, 0.5, 0.358], ["N", 0.0, 0.8333, 0.358], ["N", 1.0, 0.3333, 0.358], ["H", 0.3333, 1.0, 0.3366], ["H", 0.1667, 0.1667, 0.3366], ["H", 0.3333, 0.5, 0.3366], ["H", 0.5, 0.8333, 0.3366], ["H", 0.6667, 0.6667, 0.3366], ["H", 0.6667, 0.1667, 0.3366], ["H", 0.8333, 0.5, 0.3366], ["H", 0.0, 0.8333, 0.3366], ["H", 1.0, 0.3333, 0.3366], ["Ga", 0.0017, 0.506, 0.0001], ["Ga", 0.1707, 0.8333, 0.0002], ["Ga", 0.9993, 0.0004, 0.9994], ["Ga", 0.1696, 0.3395, 0.0002], ["Ga", 0.3419, 0.668, 0.0024], ["Ga", 0.3389, 0.1653, 0.9982], ["Ga", 0.4983, 0.4956, 0.0025], ["Ga", 0.6681, 0.8344, 0.0027], ["Ga", 0.5032, 0.9977, 0.9991], ["Ga", 0.6692, 0.3405, 0.998], ["Ga", 0.8333, 0.6642, 0.9999], ["Ga", 0.8264, 0.1739, 0.9984], ["N", 0.1732, 0.6678, 0.0135], ["N", 0.3355, 0.9982, 0.0132], ["N", 0.1682, 0.1679, 0.0109], ["N", 0.3339, 0.4986, 0.016], ["N", 0.5046, 0.8354, 0.015], ["N", 0.4998, 0.331, 0.0141], ["N", 0.667, 0.6653, 0.0137], ["N", 0.8356, 0.0086, 0.0127], ["N", 0.6619, 0.1698, 0.0133], ["N", 0.8356, 0.5025, 0.0142], ["N", 0.002, 0.8339, 0.0127], ["N", 0.999, 0.3356, 0.0118], ["Ga", 0.1674, 0.6668, 0.0546], ["Ga", 0.3342, 0.0001, 0.0541], ["Ga", 0.1678, 0.1671, 0.0535], ["Ga", 0.3333, 0.4996, 0.0558], ["Ga", 0.5004, 0.8343, 0.0554], ["Ga", 0.5002, 0.3322, 0.0545], ["Ga", 0.6667, 0.6659, 0.0549], ["Ga", 0.8343, 0.0025, 0.0543], ["Ga", 0.6654, 0.1673, 0.0541], ["Ga", 0.8328, 0.4997, 0.0546], ["Ga", 0.0003, 0.8331, 0.0542], ["Ga", 0.9995, 0.3336, 0.0539], ["N", 0.0, 0.5, 0.0681], ["N", 0.1667, 0.8333, 0.0681], ["N", 0.0, 0.0, 0.0681], ["N", 0.1667, 0.3333, 0.0681], ["N", 0.3333, 0.6667, 0.0681], ["N", 0.3333, 0.1667, 0.0681], ["N", 0.5, 0.5, 0.0681], ["N", 0.6667, 0.8333, 0.0681], ["N", 0.5, 0.0, 0.0681], ["N", 0.6667, 0.3333, 0.0681], ["N", 0.8333, 0.6667, 0.0681], ["N", 0.8333, 0.1667, 0.0681], ["Ga", 0.0, 0.5, 0.1092], ["Ga", 0.1667, 0.8333, 0.1092], ["Ga", 0.0, 0.0, 0.1092], ["Ga", 0.1667, 0.3333, 0.1092], ["Ga", 0.3333, 0.6667, 0.1092], ["Ga", 0.3333, 0.1667, 0.1092], ["Ga", 0.5, 0.5, 0.1092], ["Ga", 0.6667, 0.8333, 0.1092], ["Ga", 0.5, 0.0, 0.1092], ["Ga", 0.6667, 0.3333, 0.1092], ["Ga", 0.8333, 0.6667, 0.1092], ["Ga", 0.8333, 0.1667, 0.1092], ["N", 0.1667, 0.6667, 0.1227], ["N", 0.3333, 1.0, 0.1227], ["N", 0.1667, 0.1667, 0.1227], ["N", 0.3333, 0.5, 0.1227], ["N", 0.5, 0.8333, 0.1227], ["N", 0.5, 0.3333, 0.1227], ["N", 0.6667, 0.6667, 0.1227], ["N", 0.8333, 1.0, 0.1227], ["N", 0.6667, 0.1667, 0.1227], ["N", 0.8333, 0.5, 0.1227], ["N", 0.0, 0.8333, 0.1227], ["N", 1.0, 0.3333, 0.1227], ["Ga", 0.1667, 0.6667, 0.1638], ["Ga", 0.3333, 1.0, 0.1638], ["Ga", 0.1667, 0.1667, 0.1638], ["Ga", 0.3333, 0.5, 0.1638], ["Ga", 0.5, 0.8333, 0.1638], ["Ga", 0.5, 0.3333, 0.1638], ["Ga", 0.6667, 0.6667, 0.1638], ["Ga", 0.8333, 1.0, 0.1638], ["Ga", 0.6667, 0.1667, 0.1638], ["Ga", 0.8333, 0.5, 0.1638], ["Ga", 0.0, 0.8333, 0.1638], ["Ga", 1.0, 0.3333, 0.1638], ["N", 0.0, 0.5, 0.1773], ["N", 0.1667, 0.8333, 0.1773], ["N", 0.0, 0.0, 0.1773], ["N", 0.1667, 0.3333, 0.1773], ["N", 0.3333, 0.6667, 0.1773], ["N", 0.3333, 0.1667, 0.1773], ["N", 0.5, 0.5, 0.1773], ["N", 0.6667, 0.8333, 0.1773], ["N", 0.5, 0.0, 0.1773], ["N", 0.6667, 0.3333, 0.1773], ["N", 0.8333, 0.6667, 0.1773], ["N", 0.8333, 0.1667, 0.1773], ["Ga", 0.0, 0.5, 0.2184], ["Ga", 0.1667, 0.8333, 0.2184], ["Ga", 0.0, 0.0, 0.2184], ["Ga", 0.1667, 0.3333, 0.2184], ["Ga", 0.3333, 0.6667, 0.2184], ["Ga", 0.3333, 0.1667, 0.2184], ["Ga", 0.5, 0.5, 0.2184], ["Ga", 0.6667, 0.8333, 0.2184], ["Ga", 0.5, 0.0, 0.2184], ["Ga", 0.6667, 0.3333, 0.2184], ["Ga", 0.8333, 0.6667, 0.2184], ["Ga", 0.8333, 0.1667, 0.2184], ["N", 0.1667, 0.6667, 0.2319], ["N", 0.3333, 1.0, 0.2319], ["N", 0.1667, 0.1667, 0.2319], ["N", 0.3333, 0.5, 0.2319], ["N", 0.5, 0.8333, 0.2319], ["N", 0.5, 0.3333, 0.2319], ["N", 0.6667, 0.6667, 0.2319], ["N", 0.8333, 1.0, 0.2319], ["N", 0.6667, 0.1667, 0.2319], ["N", 0.8333, 0.5, 0.2319], ["N", 0.0, 0.8333, 0.2319], ["N", 1.0, 0.3333, 0.2319], ["H", 0.3333, 1.0, 0.2533], ["H", 0.1667, 0.1667, 0.2533], ["H", 0.3333, 0.5, 0.2533], ["H", 0.5, 0.8333, 0.2533], ["H", 0.6667, 0.6667, 0.2533], ["H", 0.6667, 0.1667, 0.2533], ["H", 0.8333, 0.5, 0.2533], ["H", 0.0, 0.8333, 0.2533], ["H", 1.0, 0.3333, 0.2533], ["O", 0.66, 0.3665, 0.6284], ["O", 0.1792, 0.3247, 0.8557], ["O", 0.1985, 0.1119, 0.8642], ["O", 0.4795, 0.4572, 0.7425], ["O", 0.8266, 0.3598, 0.9185], ["O", 0.9689, 0.6757, 0.8316], ["P", 0.1509, 0.4747, 0.6395], ["O", 0.7442, 0.4629, 0.8461], ["O", 0.218, 0.8247, 0.729], ["O", 0.7004, 0.8435, 0.9635], ["P", 0.315, 0.6332, 0.7906], ["O", 0.1955, 0.8289, 0.9609], ["Sc", 0.8325, 0.8485, 0.7453], ["O", 0.4942, 0.0267, 0.7799], ["O", 0.4065, 0.7915, 0.798], ["P", 0.5411, 0.1822, 0.7835], ["P", 0.9415, 0.974, 0.6603], ["O", 0.3414, 0.1279, 0.6279], ["P", 0.3457, 0.5115, 0.9523], ["Sc", 0.8701, 0.9947, 0.8047], ["Sc", 0.8234, 0.5391, 0.9289], ["O", 0.2138, 0.8628, 0.6268], ["O", 0.3404, 0.2824, 0.9035], ["O", 0.5679, 0.4738, 0.8014], ["O", 0.1776, 0.5722, 0.8066], ["O", 0.6926, 0.5214, 0.6711], ["O", 0.5578, 0.5297, 0.6305], ["O", 0.7081, 0.109, 0.6921], ["O", 0.0314, 0.8716, 0.7379], ["P", 0.8276, 0.2755, 0.7861], ["O", 0.751, 0.6938, 0.8405], ["O", 0.9925, 0.5757, 0.9649], ["O", 0.5394, 0.629, 0.7033], ["O", 0.0213, 0.7035, 0.9223], ["O", 0.7832, 0.1416, 0.8028], ["O", 0.3981, 0.5606, 0.7975], ["Sc", 0.5082, 0.3399, 0.9368], ["O", 0.2923, 0.6405, 0.7589], ["P", 0.4489, 0.8047, 0.8809], ["P", 0.8296, 0.8384, 0.9497], ["O", 0.7972, 0.8306, 0.919], ["O", 0.3121, 0.2627, 0.8211], ["O", 0.5796, 0.7932, 0.8908], ["P", 0.6848, 0.507, 0.6395], ["O", 0.7905, 0.18, 0.6256], ["Sc", 0.848, 0.5531, 0.7027], ["O", 0.6957, 0.2581, 0.7689], ["O", 0.4457, 0.457, 0.964], ["O", 0.1712, 0.2965, 0.7675], ["Sc", 0.3791, 0.8509, 0.755], ["Sc", 0.6028, 0.8969, 0.9305], ["O", 0.9627, 0.9676, 0.9604], ["P", 0.1837, 0.2063, 0.8403], ["O", 0.8173, 0.6301, 0.6266], ["Sc", 0.5407, 0.3683, 0.8378], ["O", 0.982, 0.6294, 0.7523], ["O", 0.2046, 0.634, 0.9341], ["P", 0.7352, 0.2185, 0.9323], ["O", 0.8346, 0.8188, 0.7864], ["P", 0.3394, 0.9959, 0.6392], ["O", 0.0291, 0.2336, 0.7222], ["O", 0.8202, 0.8289, 0.6692], ["P", 0.0934, 0.7843, 0.7497], ["Sc", 0.1439, 0.8893, 0.693], ["O", 0.0298, 0.4905, 0.6269], ["P", 0.8363, 0.6208, 0.8492], ["Sc", 0.3794, 0.001, 0.9374], ["Sc", 0.6697, 0.658, 0.8859], ["O", 0.0075, 0.7073, 0.6866], ["Sc", 0.3268, 0.4713, 0.8804], ["O", 0.5807, 0.1885, 0.9297], ["O", 0.6767, 0.4148, 0.9632], ["O", 0.5812, 0.8644, 0.681], ["O", 0.9436, 0.0698, 0.7642], ["O", 0.7581, 0.9458, 0.7208], ["O", 0.1983, 0.4025, 0.9626], ["O", 0.4794, 0.002, 0.6287], ["O", 0.3685, 0.525, 0.9214], ["O", 0.7363, 0.0917, 0.9191], ["O", 0.1544, 0.347, 0.6264], ["P", 0.0305, 0.2223, 0.7535], ["O", 0.9384, 0.2937, 0.7636], ["O", 0.6092, 0.7114, 0.7551], ["O", 0.6434, 0.8427, 0.6295], ["O", 0.5291, 0.9379, 0.7272], ["O", 0.8252, 0.7042, 0.9609], ["O", 0.2935, 0.0354, 0.9032], ["O", 0.3327, 0.6597, 0.8735], ["O", 0.4576, 0.2109, 0.8676], ["O", 0.979, 0.9682, 0.6292], ["O", 0.791, 0.2276, 0.963], ["O", 0.1656, 0.8201, 0.7787], ["Sc", 0.3863, 0.3714, 0.7794], ["O", 0.5625, 0.2064, 0.815], ["P", 0.1103, 0.6825, 0.9437], ["O", 0.6705, 0.8756, 0.8167], ["Sc", 0.0277, 0.6154, 0.7976], ["O", 0.4861, 0.9086, 0.857], ["O", 0.7388, 0.6315, 0.7285], ["O", 0.4475, 0.2229, 0.769], ["O", 0.4291, 0.8718, 0.9083], ["O", 0.8569, 0.6544, 0.8808], ["Sc", 0.5601, 0.9662, 0.8182], ["P", 0.6452, 0.9644, 0.7067], ["P", 0.5836, 0.6009, 0.7316], ["O", 0.6416, 0.5136, 0.9152], ["O", 0.1251, 0.4447, 0.6705], ["O", 0.3317, 0.9861, 0.6708], ["O", 0.3699, 0.154, 0.9608], ["O", 0.8849, 0.4093, 0.802], ["O", 0.404, 0.6562, 0.9664], ["P", 0.3283, 0.1613, 0.8853], ["O", 0.5018, 0.5082, 0.8642], ["O", 0.5091, 0.9584, 0.9615], ["Sc", 0.6379, 0.681, 0.8015], ["O", 0.0681, 0.0088, 0.6786], ["Sc", 0.9418, 0.281, 0.689], ["Sc", 0.6797, 0.0269, 0.6494], ["Sc", 0.6178, 0.7127, 0.6644], ["O", 0.0477, 0.108, 0.8259], ["O", 0.2917, 0.6089, 0.6308], ["O", 0.8949, 0.0825, 0.664], ["O", 0.872, 0.3945, 0.7011]]}, "definitions": "The barrier for holes is the channel's valence edge less the insulator's, and that for electrons is the insulator's conduction edge less the channel's. By our own rule, the glass's valence edge passes over one filled level for every 20 anions, which in oxides usually puts it 0.2 to 0.7 eV under the highest, and with nitrogen can put it further. Its conduction edge passes over up to as many empty levels that are spread over fewer than ten atoms.", "run_times": ["r²SCAN and HSE06 on the channel's crystal (4 atoms): 11 s on 16 vCPUs (Intel Xeon).", "melt, quench and vibrations of the glass with PET-MAD, 6 runs (108 atoms): 1,776 to 3,409 s each on 4 vCPUs (AMD EPYC).", "r²SCAN relaxation of the glass in the DFT code, 6 runs (108 atoms): 344 to 529 s each on 16 vCPUs (AMD EPYC, Intel Xeon).", "levels of the glass in the DFT code, once with HSE06 and twice with dielectric-dependent PBE0, 6 runs (108 atoms): 253 to 721 s each on 16 vCPUs (AMD EPYC, Intel Xeon).", "melt and quench of the insulator on the channel with PET-MAD, 10 runs (291 atoms): 1,222 to 1,994 s each on 16 vCPUs (AMD EPYC).", "r²SCAN relaxation of the stack in the DFT code, 10 runs (381 atoms): 354 to 1,267 s each on 16 vCPUs (AMD EPYC, Intel Xeon)."]}